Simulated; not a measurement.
{"step": "cyclo[C(CH3)(O)CHCHCHCH]* → (MeCp)* + O*", "abbreviations": {"MeCp": "methylcyclopentadienyl, C6H7"}, "face": "Rh(111)", "about": "Part of a network of reactions for the thermal atomic layer deposition of Rh on itself. The slab was cut from the crystal at rev-vdW-DF2's lattice (a = 3.811 Å), and is 6.6 Å thick, with its lowest 50% of atoms held. In rev-vdW-DF2's tests of this slab with Cl, CO and an adatom, a finer k-mesh than the energies' moved an energy of adsorption by up to 0.01 eV (0.6%), a wider cell (where the site was the same) by 0.04 eV (2.1%), and more held layers by 0.06 eV (3.0%), where the percentages are of those energies' mean size. The clean slab has no moment in rev-vdW-DF2, but r²SCAN+rVV10 has a magnetic state that is 3 meV an atom lower, which isn't used.", "method": "Plane-wave PAW DFT in our DFT code. rev-vdW-DF2 made the structures and vibrations, from starts that learned potentials proposed, and r²SCAN+rVV10, optB88-vdW and RPBE are single points on those structures. optB88-vdW is close kin to rev-vdW-DF2, so their agreement shows little, and RPBE has no dispersion, so it binds large fragments too weakly. A star marks what is adsorbed. Each fragment is alone in its cell on a clean face, where a film that grows is crowded and rough. Energies are electronic, with no zero-point energy unless they say so. The slab is Rh64, with its lowest 32 atoms held, in a cell of 1.01 nm² by 25 Å, with a dipole correction. Its k-mesh is 2×2 shifted for structures and 3×3 shifted for energies, which are extrapolated from a Gaussian smearing of 0.2 eV. Each energy had a search for lower electronic states. rev-vdW-DF2's also tested for a magnet, and the other methods have spin only where it found one. Wavenumbers are with the slab held still, so by the reduced mass the stretch of a bond to one of its atoms is too low, by up to about half where that atom is much the lighter. Reactants and products are each at their lowest found, and apart, from runs that aren't among those timed here. Atoms count as bonded within 1.22 times the sum of their covalent radii plus 0.1 Å, and hollows of different stacking aren't told apart.", "search": "The learned potential PET-MAD began 18 scans and 40 guesses with the bonds half made, and refined the lowest, which it also tried at 24 other places. Another learned potential climbed from 32 copies of the lowest tops. DFT tried 2 of the lowest paths, and a lower one may exist. Moves between sites and conformers are taken to be faster than the step. One calculator jumped between all these structures, which is the likely cause of any warning on its trajectory's energy.", "known_errors": ["Against 15 barriers of small molecules on Ru, Rh, Ir and NiAl, derived from measurements (three are those of functionals that match molecular beams, one of them RPBE), the mean absolute error was 0.41 eV (46% of the mean size) in rev-vdW-DF2, 0.50 (55%) in r²SCAN+rVV10, 0.35 (39%) in optB88-vdW and 0.16 (18%) in RPBE. On average rev-vdW-DF2 put the 7 from the gas 0.56 eV (77%) too low, the 5 splittings on the surface 0.29 eV (31%) too low and the 3 recombinations 0.28 eV (22%) too high. In rev-vdW-DF2, 29 differences between them of over 0.2 eV (0.87 on average) were 58% off, and 86% had the right sign. So rev-vdW-DF2 missed our pass mark (0.2 eV and 25%, with differences under 50% off and 85% right in sign). RPBE met it. Trends between faces are barely tested. No measured case had a halogen, a precursor or a large ligand, or was on Mo or a silicide.", "A random 162 steps were searched again on PET-MAD alone, about three times as hard and from another seed. In rev-vdW-DF2 its top was over 0.1 eV lower (about 14% of a typical barrier) in 24, and that much higher in 11. Only 10 of the lower ones were converged saddles that lead to the products, and those were at most 0.5 eV lower.", "As a test of the program alone, VASP made r²SCAN+rVV10 single points on the same structures for 1099 steps of smaller fragments without spin. Its barriers differed from our DFT code's by a mean 0.004 eV (0.6% of their mean size), and by at most 0.03."], "outcome": "The top is a saddle that was converged on DFT's forces, with a negative curvature along its mode. DFT relaxations from its two sides gave the structures before and after it. Those could stop at 0.05 eV/Å, so either may be a shelf and no true minimum.", "top_above_the_reactants_eV": {"rev-vdW-DF2": 0.45, "r²SCAN+rVV10": 0.45, "optB88-vdW": 0.44, "RPBE": 0.56, "range": "0.12 eV, 25% of their mean size (0.01 eV without RPBE)"}, "reaction_energy_eV": {"rev-vdW-DF2": -0.93, "r²SCAN+rVV10": -1.05, "optB88-vdW": -0.92, "RPBE": -0.84, "range": "0.21 eV, 22% of their mean size (0.13 eV without RPBE)", "signs": "agree"}, "rates": {"about": "By transition-state theory, at kT/h over the highest in free energy of the top and the two sides, with no tunnelling, diffusion or count of equivalent paths. Where two fragments meet, a constant is per site, and is to be multiplied by both coverages. The adsorbate's atoms vibrate harmonically on a rigid slab, with imaginary modes and those under 50 cm⁻¹ raised to that, which understates the entropy of what is loosely bound.", "°C": [200, 300, 400], "forward": {"rev-vdW-DF2_zero_point_change_to_the_top_eV": -0.04, "rev-vdW-DF2_prefactor_over_the_top_at_300_°C_per_s": "5.6e+12", "log10_rate_constant_per_s": {"rev-vdW-DF2": [8.3, 9.1, 9.7], "r²SCAN+rVV10": [8.3, 9.1, 9.7], "optB88-vdW": [8.4, 9.2, 9.8], "RPBE": [7.1, 8.2, 8.9], "range": [1.3, 1.0, 0.9], "range_without_RPBE": [0.1, 0.1, 0.1]}}, "backward": {"rev-vdW-DF2_zero_point_change_to_the_top_eV": -0.02, "rev-vdW-DF2_prefactor_over_the_top_at_300_°C_per_s": "3.1e+12", "log10_rate_constant_per_s": {"rev-vdW-DF2": [-2.1, 0.4, 2.2], "r²SCAN+rVV10": [-3.4, -0.6, 1.4], "optB88-vdW": [-1.9, 0.6, 2.4], "RPBE": [-2.3, 0.3, 2.1], "range": [1.5, 1.2, 1.0], "range_without_RPBE": [1.5, 1.2, 1.0]}}}, "in_rev-vdW-DF2": {"apart": {"cyclo[C(CH3)(O)CHCHCHCH]*": "O to 1 Rh; C to 1 Rh (×4)", "(MeCp)*": "C to 1 Rh (×5)", "O*": "O to 3 Rh"}, "along_the_path": {"before": {"eV_against_the_top_on_the_structures_mesh": -0.34, "parting_C5–O6_Å": 1.47, "bonded": "O to 2 Rh; C to 1 Rh (×4)"}, "top": {"eV_against_the_top_on_the_structures_mesh": 0.0, "parting_C5–O6_Å": 1.93, "bonded": "O to 3 Rh; C to 1 Rh (×4)"}, "after": {"eV_against_the_top_on_the_structures_mesh": -1.41, "parting_C5–O6_Å": 3.57, "bonded": "C to 1 Rh (×5); O to 3 Rh"}}, "at_the_top": {"bonds_to_the_slab_Å": {"O6–Rh(s)": [1.99, 2.08, 2.09], "C7–Rh(s)": [2.17], "C9–Rh(s)": [2.1], "C11–Rh(s)": [2.18], "C13–Rh(s)": [2.19]}, "own_bonds_Å": {"C1–C5": 1.49, "C5–C7": 1.47, "C7–C9": 1.49, "C9–C11": 1.48, "C5–C13": 1.47, "C11–C13": 1.44}, "bader_charge_e": -0.66, "bader_charges_e": {"C1": 0.05, "C5": 0.12, "O6": -0.79, "C7": -0.09, "C9": -0.08, "C11": -0.09, "C13": -0.09}, "work_function_eV": {"clean": 5.43, "with_it": 4.23}, "d_band_centre_of_the_bonded_atoms_when_clean_eV": -1.77, "largest_move_of_a_slab_atom_Å": 0.23, "wavenumbers_cm-1": "350i 105 129 137 225 233 266 307 348 387 410 453 569 580 631 732 782 802 833 883 892 924 939 981 986 1027 1140 1198 1243 1252 1311 1345 1359 1419 1425 2924 2997 3005 3035 3043 3049 3088", "structure_Å": "C1 0.00 0.00 3.82; H2 -0.28 0.52 4.75; H3 1.09 -0.13 3.81; H4 -0.49 -0.98 3.81; C5 -0.44 0.82 2.65; O6 0.19 -0.46 1.35; C7 -1.84 0.93 2.23; H8 -2.59 0.26 2.67; C9 -2.16 2.37 2.07; H10 -3.03 2.79 2.59; C11 -0.86 3.07 2.14; H12 -0.78 4.12 2.43; C13 0.20 2.11 2.35; H14 1.17 2.37 2.76; Rh(s) -1.39 0.29 0.20; Rh(s) 0.06 -2.09 0.06; Rh(s) 1.47 0.28 0.01; Rh(s) -2.67 2.63 0.05; Rh(s) 0.09 2.64 0.22"}}, "run_times": ["a search for a fragment's poses with the learned potential PET-MAD (78 atoms): 1,155 s on 16 vCPUs (Intel Xeon).", "a search for a step's saddles with the learned potential PET-MAD (78 atoms): 852 s on 16 vCPUs (Intel Xeon).", "rev-vdW-DF2 search for a saddle and its ends in our DFT code, with the learned potential PET-MAD choosing the steps (78 atoms): 610 s on 16 vCPUs (AMD EPYC).", "rev-vdW-DF2 relaxation of a slab in our DFT code (64 atoms): 27 s on 16 vCPUs (AMD EPYC).", "rev-vdW-DF2 single point on a slab in our DFT code, with a search for lower electronic states, 3 runs (64 to 78 atoms): 18 to 346 s each on 16 vCPUs (AMD EPYC).", "r²SCAN+rVV10 single point on a slab in our DFT code, with a search for lower electronic states, 2 runs (64 to 78 atoms): 101 to 291 s each on 16 vCPUs (AMD EPYC, Intel Xeon).", "optB88-vdW single point on a slab in our DFT code, with a search for lower electronic states, 2 runs (64 to 78 atoms): 40 to 135 s each on 16 vCPUs (AMD EPYC).", "RPBE single point on a slab in our DFT code, with a search for lower electronic states, 2 runs (64 to 78 atoms): 29 to 62 s each on 16 vCPUs (AMD EPYC, Intel Xeon).", "searches for saddles and their ends with a learned potential, and not DFT (78 atoms): 14 s on one shared H100.", "rev-vdW-DF2 force constants of an adsorbate by finite differences in our DFT code, 3 runs (78 atoms): 472 to 1,577 s each on 16 vCPUs (AMD EPYC, Intel Xeon)."]}